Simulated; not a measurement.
{"material": "GaN with La on 16.7% of the cation sites, as a (0001) film at +2% biaxial strain", "series": ["GaN with 8 X on cation sites, in a cell of 48 formula units, as a film at +2% strain: the element X changes", "Wurtzites with 8 La on cation sites, in a cell of 48 formula units, as a film at +2% strain: the host changes", "GaN with n La on cation sites, in a cell of 48 formula units, as a film at +2% strain: the number n changes", "GaN with 8 La on cation sites, in a cell of 48 formula units, as a film: the strain changes"], "method": "Plane-wave PAW DFT in our DFT code, with static nuclei, in a neutral periodic cell of 48 formula units, Ga40La8N48. Structures were searched with the learned potential PET-MAD, which also proposed the steps, and relaxed on r²SCAN+rVV10's forces at the k-point (¼, ¼, ¼). Values in r²SCAN, PBEsol and LDA are each relaxed again in that functional, on its own lattice, and HSE06's are single points on the r²SCAN+rVV10 structures. Energies, gaps and charges are taken on four k-points that include Γ, after a search for lower electronic states, which also tries spin in the main method, and in the others if the gap is narrow. A gap is between the last filled and the first empty level there, a defect's included. The smooth cutoff is centred at 570 eV, or 510 eV in HSE06. The film is a bulk cell with no surfaces, whose plane is held at this strain from the same composition's stress-free wurtzite phase (positive is tensile). Its height is free. The cations are in one fixed quasi-random arrangement. Coordinations are Hoppe's effective ones, with their weighted bond lengths. The layered structure is the wurtzite's own cell, relaxed with each column's mean buckling held at zero, so it needn't be a minimum. Two cells' levels are lined up by the mean electrostatic potential at their N atoms. There is no vibrational, surface or interface energy.", "known_errors": ["The checks against measurements give mean differences, for r²SCAN+rVV10 unless another method is named. Our marks were set beforehand. A value's is in brackets, and changes between compositions or stresses have to be within 50% of their size, with 80% going the right way.", "The lattice constant a, against AlScN and GaScN films: 0.8% off on 13 values (mark 1%); the changes are 31% off; 9 of 9 go the right way. This met our marks.", "The ratio c/a, against AlScN, AlBN, GaScN and ZnMgO films: 0.9% off on 20 values (mark 1.5%); the changes are 33% off; 12 of 12 go the right way. This met our marks.", "The HSE06 gap, against AlScN, AlBN, AlYN and ZnMgO films: 12% off on 13 values (mark 10%); the changes are 39% off; 7 of 8 go the right way. This missed our marks.", "The dopant's share past which rock salt is lower than wurtzite, against where it first appears in films: 33% off on 4 values (mark 25%). This missed our marks. It's 49% against 35 to 40% in AlScN, 37% against 58% in ZnMgO, and 19% against 30% in AlCrN.", "Other dopants weren't checked, nor the effects of vacancies or strain.", "VASP's r²SCAN+rVV10 differs by 1% on 7 energies (of 339 meV per formula unit on average).", "In undoped crystals, on 33 energies (of 350 meV per formula unit on average), the differences from the RPA are 3% for r²SCAN+rVV10, 5% for r²SCAN, 9% for PBEsol, 6% for LDA and 4% for HSE06.", "A doped cell's stress-free phases are searched twice, the second time harder. So a lower form may remain.", "Another quasi-random arrangement of the dopants changed 36 energies between phases by 5% on average, and 27 meV per formula unit at most."], "energy_over_the_wurtzite_phase_meV_per_formula_unit": {"layered hexagonal (held flat)": {"r²SCAN+rVV10": 392.8, "r²SCAN": 386.0, "PBEsol": 367.0, "LDA": 387.0, "HSE06": 393.7, "methods_agree_on_the_sign": "yes"}}, "lowest_of_these": {"r²SCAN+rVV10": "wurtzite", "r²SCAN": "wurtzite", "PBEsol": "wurtzite", "LDA": "wurtzite", "HSE06": "wurtzite"}, "changes": {"from": "GaN with La on 16.7% of the cation sites, as a (0001) film at 0% biaxial strain", "the layered hexagonal (held flat) phase's energy over the wurtzite phase's, in meV per formula unit": {"r²SCAN+rVV10": -55.8, "r²SCAN": -48.2, "PBEsol": -56.2, "LDA": -59.5, "HSE06": -50.6, "methods_agree_on_the_sign": "yes"}, "the wurtzite phase's gap, in eV": {"r²SCAN+rVV10": -0.06, "r²SCAN": -0.05, "PBEsol": -0.04, "LDA": -0.05, "HSE06": -0.06, "methods_agree_on_the_sign": "yes"}, "the wurtzite phase's last filled and first empty levels, in eV": {"HSE06": [-0.07, -0.13]}}, "phases": {"wurtzite": {"search": "PET-MAD relaxed 17 starts, of which 17 kept this phase, and r²SCAN+rVV10 refined 1.", "r²SCAN+rVV10": {"a_A": 3.379, "c_A": 5.256, "c_over_a": 1.556, "mean_u": 0.3861, "least_and_most_buckling_of_a_column_A": [0.12, 0.73], "volume_per_cation_site_A3": 25.99, "by_element": {"Ga": {"coordination": 3.9, "bond_A": 1.982, "bader_charge_e": 1.61}, "La": {"coordination": 4.1, "bond_A": 2.37, "bader_charge_e": 1.87}, "N": {"coordination": 3.5, "bond_A": 1.996, "bader_charge_e": -1.66}}, "mean_stress_in_the_plane_GPa": 5.9}, "r²SCAN": {"a_A": 3.388, "c_A": 5.271}, "PBEsol": {"a_A": 3.382, "c_A": 5.252}, "LDA": {"a_A": 3.351, "c_A": 5.205}, "gap_eV": {"r²SCAN+rVV10": 1.6, "r²SCAN": 1.61, "PBEsol": 1.2, "LDA": 1.33, "HSE06": 2.47}}, "layered hexagonal (held flat)": {"r²SCAN+rVV10": {"a_A": 3.379, "c_A": 5.207, "c_over_a": 1.541, "mean_u": 0.5, "least_and_most_buckling_of_a_column_A": [0.0, 0.0], "volume_per_cation_site_A3": 25.75, "by_element": {"Ga": {"coordination": 3.4, "bond_A": 1.922, "bader_charge_e": 1.63}, "La": {"coordination": 4.2, "bond_A": 2.356, "bader_charge_e": 1.87}, "N": {"coordination": 2.9, "bond_A": 1.925, "bader_charge_e": -1.67}}, "mean_stress_in_the_plane_GPa": -3.8}, "r²SCAN": {"a_A": 3.388, "c_A": 5.257}, "PBEsol": {"a_A": 3.382, "c_A": 5.18}, "LDA": {"a_A": 3.351, "c_A": 5.127}, "gap_eV": {"r²SCAN+rVV10": 1.42, "r²SCAN": 1.42, "PBEsol": 1.05, "LDA": 1.17, "HSE06": 2.27}, "last_filled_and_first_empty_levels'_shifts_from_the_wurtzite_phase_eV": {"HSE06": [0.2, 0.01]}}}, "r²SCAN+rVV10_structure_of_the_wurtzite_phase": {"cell_A": [[10.138, 0.0, 0.0], [0.0, 11.706, 0.0], [0.0, 0.0, 10.513]], "fractional_positions": {"Ga": "0.0032 0.0003 0.9992; 0.1598 0.2464 0.9961; 0.9948 0.1599 0.2457; 0.1611 0.4053 0.2425; 0.9906 0.0001 0.5002; 0.1501 0.2512 0.4962; 0.9954 0.1662 0.7481; 0.1615 0.4072 0.7534; 0.0126 0.5062 0.9955; 0.1567 0.7565 0.0037; 0.0056 0.6778 0.2501; 0.1536 0.9265 0.2470; 0.9923 0.4995 0.5093; 0.1498 0.7615 0.5046; 0.9943 0.6696 0.7501; 0.1528 0.9228 0.7561; 0.3255 0.9989 0.0025; 0.4975 0.2530 0.0068; 0.3262 0.1770 0.2429; 0.5089 0.3958 0.2484; 0.5075 0.2424 0.4907; 0.3264 0.1550 0.7535; 0.3288 0.4877 0.0160; 0.4936 0.7539 0.9985; 0.5059 0.9283 0.2545; 0.5139 0.7566 0.5155; 0.4988 0.9198 0.7519; 0.8318 0.2528 0.9897; 0.6718 0.1571 0.2560; 0.6778 0.9956 0.5024; 0.8330 0.2498 0.5079; 0.6681 0.1612 0.7392; 0.8436 0.4222 0.7553; 0.6630 0.4998 0.0013; 0.8498 0.7517 0.9969; 0.8431 0.9203 0.2566; 0.6798 0.5011 0.5154; 0.8354 0.7486 0.5097; 0.6804 0.6751 0.7571; 0.8445 0.9139 0.7466", "La": "0.3320 0.0081 0.4888; 0.5134 0.3929 0.7490; 0.3236 0.6720 0.2415; 0.3263 0.4863 0.4748; 0.3249 0.6738 0.7482; 0.6703 0.0050 0.9911; 0.8503 0.4098 0.2469; 0.6698 0.6773 0.2466", "N": "0.9968 0.0047 0.1866; 0.1532 0.2450 0.1825; 0.9915 0.1624 0.4374; 0.1197 0.4019 0.4249; 0.9966 0.0068 0.6878; 0.1605 0.2430 0.6884; 0.9960 0.1646 0.9354; 0.1658 0.4100 0.9422; 0.0381 0.5237 0.1774; 0.1443 0.7744 0.1844; 0.9960 0.6630 0.4408; 0.1356 0.9131 0.4305; 0.0060 0.5019 0.6973; 0.1310 0.7699 0.6875; 0.0058 0.6658 0.9356; 0.1637 0.9196 0.9446; 0.3290 0.0084 0.2009; 0.5054 0.2339 0.1915; 0.3264 0.2084 0.4244; 0.5376 0.4019 0.4435; 0.3229 0.9917 0.7104; 0.4930 0.2017 0.6690; 0.3309 0.1673 0.9434; 0.4933 0.4174 0.9661; 0.3358 0.4624 0.2061; 0.4950 0.7843 0.1762; 0.3318 0.6966 0.4815; 0.5288 0.9084 0.4395; 0.3164 0.4799 0.6929; 0.5292 0.7639 0.6985; 0.3259 0.6587 0.9844; 0.4726 0.9082 0.9341; 0.6744 0.9971 0.2129; 0.8290 0.2203 0.1740; 0.6746 0.1607 0.4437; 0.8336 0.4153 0.4697; 0.6753 0.9968 0.6997; 0.8319 0.2523 0.6943; 0.6596 0.2015 0.9201; 0.8409 0.4217 0.9494; 0.6498 0.4867 0.1826; 0.8604 0.7669 0.1813; 0.6707 0.6633 0.4690; 0.8356 0.9113 0.4459; 0.6933 0.5154 0.7023; 0.8384 0.7529 0.6949; 0.6699 0.6708 0.9513; 0.8620 0.9057 0.9300"}}, "run_times": ["one phase's search with PET-MAD, and its r²SCAN+rVV10 relaxations in our DFT code (96 atoms): 172 s on 4 vCPUs (AMD EPYC).", "one phase's search with PET-MAD, and its r²SCAN+rVV10 relaxations in our DFT code (96 atoms): 126 s on 8 vCPUs (AMD EPYC).", "one phase's r²SCAN+rVV10 relaxations in our DFT code as a clamped film, with starts and steps from PET-MAD (96 atoms): 131 s on 8 vCPUs (AMD EPYC).", "one route's r²SCAN+rVV10 relaxations and elastic bands in our DFT code, with starts and steps from PET-MAD (96 atoms): 768 s on 8 vCPUs (AMD EPYC).", "r²SCAN+rVV10 single points in our DFT code, with a search for lower electronic states and Bader charges (96 atoms): 850 s on 8 vCPUs (AMD EPYC 9755).", "the phases, bands and saddle relaxed again in r²SCAN, in our DFT code, with steps from PET-MAD (96 atoms): 785 s on 8 vCPUs (Intel Xeon).", "r²SCAN single points in our DFT code, with a search for lower electronic states (96 atoms): 149 s on 8 vCPUs (Intel Xeon).", "the phases, bands and saddle relaxed again in PBEsol, in our DFT code, with steps from PET-MAD (96 atoms): 788 s on 8 vCPUs (Intel Xeon).", "PBEsol single points in our DFT code, with a search for lower electronic states (96 atoms): 98 s on 8 vCPUs (Intel Xeon).", "the phases, bands and saddle relaxed again in LDA, in our DFT code, with steps from PET-MAD (96 atoms): 828 s on 8 vCPUs (Intel Xeon).", "LDA single points in our DFT code, with a search for lower electronic states (96 atoms): 121 s on 8 vCPUs (Intel Xeon).", "HSE06 single points in our DFT code, with a search for lower electronic states (96 atoms): 3,188 s on 16 vCPUs (Intel Xeon)."]}